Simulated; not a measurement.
{"formula": "MgCd3Cl8", "space_group": "R-3m", "property": "effective masses", "method": {"name": "r²SCAN+rVV10 without spin–orbit coupling or phonons, as the bare bands' conductivity masses, averaged over each edge's carriers at 300 K", "program": "The DFT code and BoltzTraP2 26.3.1", "known_error": "In our tests against HSE06 with spin–orbit coupling, r²SCAN's mean masses were 8% off for the electrons of 12 semiconductors and 13% off for the holes of nine, which were mostly too light."}, "notes": ["A carrier's mass is the harmonic mean over directions.", "The distance to the next band is the least at one k-point, among the states within 0.1 eV of the edge.", "Spin–orbit coupling splits a degenerate valence top, and can make the holes' density-of-states mass lighter.", "The remaining notes are on the crystal's structure and ground state.", "The gap of a halide in r²SCAN+rVV10 is typically 25 to 35% too narrow, by our tests."], "structure": {"cell": {"a": 7.57, "c": 17.491}, "sites": [["Mg", "3a", 0, 0, 0], ["Cd", "9e", 0.5, 0, 0], ["Cl", "6c", 0, 0, 0.251], ["Cl", "18h", 0.16, 0.84, 0.0807]], "relaxed_in": "r²SCAN+rVV10", "starting_structure": "a calculated one from the Alexandria database"}, "values": {"electron_mass_mₑ": 0.41, "electron_masses_by_direction_mₑ": {"in the ab plane": 0.38, "along c": 0.46}, "electron_density_of_states_mass_mₑ": 0.4, "effective_density_of_conduction_states_at_300_K_per_cm3": 6.3e+18, "conduction_bottom_at": "Γ", "distance_to_the_next_conduction_band_eV": 0.64, "hole_mass_mₑ": 2.8, "hole_masses_by_direction_mₑ": {"in the ab plane": 3.7, "along c": 1.9}, "hole_density_of_states_mass_mₑ": 9.6, "effective_density_of_valence_states_at_300_K_per_cm3": 7.5e+20, "valence_top_at": "Γ", "distance_to_the_next_valence_band_eV": 0.0}, "ground_state": {"method": "r²SCAN+rVV10", "program": "dft", "energy_above_hull_meV_per_atom": 7, "magnetic_order": "none"}, "notes_on_the_results": {"notes": ["Two bands meet at the valence top, to within 5 meV.", "The remaining notes are on the crystal's structure and ground state.", "The crystal's relaxation began in space group C2/m with 12 atoms in the primitive cell, and ended within 0.03 Å of the higher symmetry of space group R-3m."]}, "run_times": {"this_property": ["r²SCAN+rVV10 single point with band energies, 2 runs (12 atoms, 50 k-points): 9 s (bands at 16 k-points) and 13 s (bands at 32 k-points) on 4 vCPUs (AMD EPYC).", "r²SCAN+rVV10 single point with band energies, 4 runs (12 atoms, 50 k-points): from 12 s (bands at 189 k-points) to 18 s (bands at 320 k-points) on 16 vCPUs (AMD EPYC), summing to 61 s.", "BoltzTraP2, band interpolation and Boltzmann transport (12 atoms, 8 bands, 466 irreducible k-points): 16 s on 4 vCPUs (Intel Xeon).", "Together these used 19 vCPU-minutes."]}}